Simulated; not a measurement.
{"formula": "Y3Ag2In3", "space_group": "P-62m", "property": "relaxed structure and formation energy", "method": {"name": "r²SCAN", "program": "dft", "known_error": "On alloys and other crystals with few anions or none in our tests, it missed measured formation enthalpies by 0.05 eV per atom and volumes by 1.5% on average. Its competing phases and elements may have used any of our builds. Put on one zero, their energies agreed within 0.13 meV per atom in nine of ten, but about one magnetic run in fifty ended in another state."}, "notes": ["A learned potential took the relaxation's first steps, and DFT finished it. No distortion of lower symmetry was looked for, except any that an order of spins or orbitals brings, so the crystal may be unstable against one.", "The hull is built from a list of measured and predicted phases of these elements, in the same method. Most of those were relaxed by a learned potential and then loosely by DFT, which in a few left the potential's cell as it was.", "In our tests the cohesive energies of 22 transition metals missed by 0.4 eV per atom on average, and a compound carries its elements' errors in proportion.", "The states at the Fermi level are averaged over about 0.1 eV.", "The formation energy is relative to hcp Y (ferromagnetic in r²SCAN, unlike the real metal; the moments lower that metal by about 40 meV per Y atom), fcc Ag and tetragonal In.", "Our list of phases has no other structure of this formula, so none was compared."], "values": {"formation_energy_eV_per_atom": -0.494, "energy_above_hull_meV_per_atom": 45, "cohesive_energy_eV_per_atom": 3.66, "band_gap_eV": 0.0, "states_at_fermi_level_per_eV_per_atom": 0.55, "unenhanced_sommerfeld_coefficient_mJ_per_K2_per_mol_of_atoms": 1.29, "density_g_per_cm3": 6.98, "volume_Å3_per_atom": 24.59, "magnetic_order": "none", "dimensions_of_bonding": 3, "is_polar": false, "nearest_neighbours_Å": {"Ag–In": 3.01, "Y–Ag": 3.03}, "neighbours": {"Y": "4 Ag at 3.03 Å and 6 In (4 at 3.31 and 2 at 3.36 Å)", "Ag": "3 In at 3.01 Å and 6 Y at 3.03 Å", "In": "2 Ag at 3.01 Å, 2 In at 3.17 Å and 6 Y (4 at 3.31 and 2 at 3.36 Å)"}, "shortest_distances_of_other_pairs_Å": {"Y–Y": 3.83, "Ag–Ag": 3.83}, "lowest_mixture_of_other_formulas": [{"formula": "YAgIn", "space_group": "P-62m", "share_of_atoms": 0.75, "formation_energy_eV_per_atom": -0.513, "structure_is_by_analogy": true}, {"formula": "YIn", "space_group": "Cmcm", "share_of_atoms": 0.25, "formation_energy_eV_per_atom": -0.621, "structure_is_by_analogy": true}], "energy_above_that_mixture_meV_per_atom": 45}, "structure": {"cell": {"a": 7.705, "c": 3.827}, "sites": [["Y", "3f", 0.4032, 0, 0], ["Ag", "2d", "1/3", "2/3", 0.5], ["In", "3g", 0.7623, 0, 0.5]], "relaxed_in": "r²SCAN", "before_relaxation": {"source": "a calculated one from the Alexandria database", "space_group": "P-62m", "cell": {"a": 7.802, "c": 3.796}, "sites": [["Y", "3f", 0.4012, 0, 0], ["Ag", "2d", "1/3", "2/3", 0.5], ["In", "3g", 0.7598, 0, 0.5]]}}, "notes_on_the_results": {"notes": ["The YIn in the mixture lies 17 meV per atom below a measured form, which is in space group Pm-3m (COD 1539397).", "No lower state came from starting with parallel or opposed spins."]}, "run_times": {"relaxation_and_ground_state": ["The learned potential PET-MAD, first guess at the structure, which DFT may not use (8 atoms): 18 s on 4 vCPUs (AMD EPYC).", "r²SCAN single point, 11 runs: from 10 s (8 atoms, 250 k-points, light settings) to 47 s (16 atoms, 5×5×5 k-mesh, spin-polarised, light settings) on 4 vCPUs, summing to 4.1 min.", "r²SCAN single point, 3 runs (16 atoms, spin-polarised, light settings): from 18 s (5×5×5 k-mesh) to 24 s (162 k-points) on 16 vCPUs (AMD EPYC), summing to 65 s.", "r²SCAN relaxation (8 atoms, 250 k-points, 5 steps): 29 s on 4 vCPUs (AMD EPYC).", "r²SCAN single point with band energies (8 atoms, 250 k-points, bands at 128 k-points): 30 s on 4 vCPUs (AMD EPYC).", "Together these used 39 vCPU-minutes."]}}